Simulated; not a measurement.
{"formula": "PuWC2", "space_group": "Pnma", "property": "Bader charges", "method": {"name": "r²SCAN, with Bader's analysis of the density", "program": "our DFT code", "known_error": "In our tests on over 100 crystals, our DFT code's and VASP's mean charges of an element differed by 0.01 e in the median, and by about 0.3 e at most, in perchlorates, where our DFT code's match a calculation with all the electrons."}, "notes": ["Sites are numbered by element in the order of the structure's list, and are given only where an element's atoms differ by 0.05 e or more.", "A Bader charge is not an oxidation state: in a salt it's usually smaller, and in an alloy it also counts how the atoms share the space.", "Our own script averages the atoms' charges, and gives any maximum of the density on a bond between two like atoms of a non-metal or metalloid to those atoms.", "Electrons between the atoms, as in an electride, count as an atom's unless the density has a maximum there.", "The values leave out spin–orbit coupling.", "The remaining notes are on the crystal's structure and ground state.", "A partly filled 5f shell has several states in r²SCAN, and a calculation can end in one that is up to 0.1 eV per atom above the lowest, with another gap and another ranking of the magnetic orders. In our tests, r²SCAN's volumes for metals with moments on plutonium ran from 6% too small to 10% too large.", "The ground state's moments on plutonium are the spins alone, without the orbital moments that spin–orbit coupling brings. The real moments on plutonium, and their order, may be quite different, and in many such metals they vanish.", "DFT can miss strong correlation in the 5f bands of plutonium, so the real states at the Fermi level may be quite different.", "r²SCAN can give a metal moments that are too large, or that the real one lacks, and can choose the wrong order."], "values": {"mean_charges_e": {"Pu": 1.65, "W": 1.55, "C": -1.6}, "charges_of_unlike_sites_e": {"C1": -1.56, "C2": -1.64}, "mean_basin_volumes_Å3": {"Pu": 16.6, "W": 12.7, "C": 11.4}}, "structure": {"cell": {"a": 5.735, "b": 3.37, "c": 10.805}, "sites": [["Pu", "4c", 0.0775, 0.25, 0.1392], ["W", "4c", 0.4134, 0.25, 0.8944], ["C", "4c", 0.1661, 0.25, 0.7493], ["C", "4c", 0.2254, 0.25, 0.4833]], "relaxed_in": "r²SCAN", "starting_structure": "a calculated one from the Materials Project"}, "ground_state": {"method": "r²SCAN", "program": "our DFT code", "energy_above_hull_meV_per_atom": 0, "magnetic_order": "antiferromagnetic"}, "notes_on_the_results": {"notes": ["The remaining notes are on the crystal's structure and ground state.", "Spin–orbit coupling takes the ground state's density of states at the Fermi level from 0.20 to 0.32 per eV per atom."]}, "run_times": {"this_property": ["Our DFT code, r²SCAN single point with Bader charges (16 atoms, 448 k-points, spin-polarised): 2.6 min on 16 vCPUs (AMD EPYC)."]}}